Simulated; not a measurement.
{"formula": "BaAu2O4", "space_group": "I4_1/a", "property": "point defect", "of": {"defect": "N on O's site"}, "method": {"name": "HSE06 supercell at one k-point, with the atoms held where r²SCAN left them after a search in PBEsol, and corrected for its size", "program": "VASP 6.6.1, with our DFT code for the band gap and the permittivities, and pydefect 0.10.1 for the correction", "known_error": "Only two deep acceptors' levels were checked, which were 0.06 and 0.13 eV deeper than measured."}, "notes": ["Charges from +1 to −1 were calculated, in a supercell of 70 atoms whose images lie 10.3 Å apart. There, at one mean-value k-point, away from Γ, VASP relaxed eight defect structures with PBEsol, and then, with r²SCAN, the best at each charge that the defect held. A relaxation stops, often at its first step in the second functional, once it is predicted to gain under 4 meV more in the first or 8 meV in the second, and that gain is counted. One that runs out of steps may have up to 50 meV left. The size correction (after Kumagai and Oba) uses a static permittivity of 9.5 to 11.4 by axis.", "Only the nearest neighbours are listed, so longer bonds may be left out.", "The remaining notes are on the crystal's structure and ground state.", "In our tests on compounds of Rh, Ir, Pd, Pt or Au with oxygen or a halogen, the gap in r²SCAN was typically 30 to 50% narrower than HSE06's, which may itself be too wide."], "caution": "Some of these results are doubtful; see the notes after them.", "values": {"host_band_gap_eV": 3.1, "stable_charges": [0, -1], "transition_levels": [{"charges": "0/-1", "above_valence_band_eV": 2.46, "below_conduction_band_eV": 0.64}]}, "structure": {"origin_choice": 2, "cell": {"a": 6.472, "c": 10.27}, "sites": [["Ba", "4a", 0, 0.25, 0.125], ["Au", "8d", 0, 0, 0.5], ["O", "16f", 0.1491, 0.0153, 0.3291]], "relaxed_in": "r²SCAN", "starting_structure": "a measured one from the Crystallography Open Database"}, "ground_state": {"method": "r²SCAN", "program": "our DFT code", "energy_above_hull_meV_per_atom": 0, "magnetic_order": "none"}, "notes_on_the_results": {"notes": ["VASP then ran HSE06 on three of the defect's structures and on the perfect cell, with the atoms held. Those are the states that were stable in r²SCAN or might become so, and the hybrid hasn't tested any other charge. The valence-band top is the perfect cell's highest level, moved by r²SCAN's step from its k-point to the true top, and the gap of 3.1 eV is HSE06's by our DFT code. These values leave out spin–orbit coupling, which narrows the ground state's gap by 0.09 eV.", "As the Fermi level rises through the gap, the defect's charge goes from 0 to −1. (0/−1) lies 2.46 eV above the valence-band top and 0.64 eV below the conduction-band bottom. No positive state was found to be stable in the gap (though the crossing (+1/0) lies only 0.17 eV inside the valence band).", "Counting from the valence-band top, the study from r²SCAN's energies, in the same gap, has (+1/0) at 0.48 eV; (0/−1) at 2.44 eV.", "At a charge of −1, it has 2 Au at 1.99 Å and 2 Ba at 2.72 to 2.77 Å, where O had 2 Au at 2.01 Å and 2 Ba at 2.77 Å. At a charge of 0, with one unpaired electron and 79% of the atoms' spin on one N, it has 2 Au at 1.96 Å and 2 Ba at 2.84 Å, where O had 2 Au at 2.01 Å and 2 Ba at 2.77 Å.", "At a charge of +1, HSE06 leaves a force of 0.9 eV/Å, net of any in the perfect cell, on an atom of a localised state that misses being stable by 0.17 eV, so that state might gain up to some tenths of an eV by relaxing.", "HSE06 often makes so wide a gap too narrow, by a few tenths of an eV or, in the widest, by over 2 eV, so levels may lie further from one edge or both than is given, and one just inside the true gap may be missed."]}, "run_times": {"this_property": ["Our DFT code, r²SCAN single point (14 atoms, 4×4×4 k-mesh): 10 s on 4 vCPUs (AMD EPYC).", "Our DFT code, HSE06 single point with band energies (14 atoms, 4×4×4 k-mesh, bands at 2 k-points): 59 s on 16 vCPUs (AMD EPYC).", "Our DFT code, r²SCAN single point with band energies (14 atoms, 5×5×5 k-mesh, bands at 4 k-points): 13 s on 4 vCPUs (AMD EPYC).", "Our DFT code, r²SCAN DFPT Γ-point phonons, permittivity and Born charges with their ground state (14 atoms, 75 k-points, further k-points of its own for the field's response): 1.7 min on 4 vCPUs (Intel Xeon Platinum 8375C).", "pydefect, finite-size charge corrections, 10 runs: 2 to 3 s each on 4 vCPUs (AMD EPYC), summing to 22 s.", "Its runs, timed or not, include those on the perfect crystal, and the semilocal search for the defect's structures."]}}